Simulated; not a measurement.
{"formula": "CaZrO3", "space_group": "R3c", "property": "vacancy", "of": {"defect": "Zr vacancy", "charge": 0}, "method": {"name": "r²SCAN supercell, relaxed in a fixed cell", "program": "dft", "known_error": "In 25 pure metals the vacancy's energy was 0.3 eV from the measured one on average and up to 1.1 eV off, and five vacancies other than O's in compounds with a gap were 0.2 to 1.1 eV too low; no alloy or metallic compound was checked, and of magnetic compounds only two oxides, whose O vacancies were 0.3 and 0.9 eV too high."}, "notes": ["It is in a supercell of 80 atoms that repeats every 11.3 Å.", "In the compound the chemical potential of Zr is at most its element's, and wherever it is lower, the vacancy costs less by as much.", "Only the neutral defect was calculated, though in a crystal with a gap a charged one may cost less.", "The remaining notes are on the crystal's structure and ground state.", "The gap in r²SCAN is typically 20 to 30% too narrow, by our tests."], "caution": "Some of these results are doubtful; see the notes after them.", "structure": {"cell": {"a": 5.653, "c": 14.361}, "sites": [["Ca", "6a", 0, 0, 0], ["Zr", "6a", 0, 0, 0.2253], ["O", "18b", 0.075, 0.3481, 0.2942]], "relaxed_in": "r²SCAN", "starting_structure": "a calculated one from the Open Quantum Materials Database"}, "values": {"formation_energy_with_its_atom_put_in_its_element_eV": 15.67, "element_as": "ω-Zr (space group P6/mmm, lower in r²SCAN than its usual form)", "change_of_net_moment_muB": 0.0}, "ground_state": {"method": "r²SCAN", "program": "dft", "energy_above_hull_meV_per_atom": 12, "magnetic_order": "none"}, "notes_on_the_results": {"notes": ["With no atom moved, it would take 20.73 eV in a run without spin, and perhaps far less with spin.", "Relaxing moves the nearest atoms: 6 O by between 0.62 Å inwards and 0.18 Å outwards. That counts only the distance from the site, and the whole move is up to 2.00 Å. The distances that shorten by 0.4 Å or more, to under 3.6 Å, are 1 Ca–O from 3.46 to 2.53 Å, 2 O–O from 3.11 to 1.46 Å, 1 Ca–O from 5.03 to 3.14 Å, 1 O–Zr from 4.27 to 3.38 Å, 1 O–Zr from 4.96 to 3.41 Å, 1 O–O from 3.11 to 2.45 Å and 3 more, which may include new bonds.", "The crystal's gap in r²SCAN is 4.98 eV, and the vacancy leaves 2.0 electrons in it, about 1.0 eV above the valence band, and 2.0 empty states in it, about 4.1 eV above the valence band. Further filled levels lie up to about 0.2 eV above the valence band.", "A learned potential (PET-OMat) gave DFT its first guess. It also pushed the atoms around this vacancy to look for other minima, and the lowest that it reached in that way led DFT to the form that counts. Such a search can miss a still lower one. Eight further starting structures for DFT had a new bond or two between the vacancy's anions, or one anion moved into the empty site. Those gave no clearly lower form. Also relaxed: the same site from a starting structure with bonded anions, 0.37 eV higher (its largest move is O's 1.83 Å, its shortest new contact is O–O at 1.44 Å and its highest filled level lies about 0.7 eV above the valence band); the same site from a starting structure with bonded anions, 0.49 eV higher (its largest move is O's 1.97 Å, its shortest new contact is O–O at 1.43 Å and its highest filled level lies about 0.9 eV above the valence band); the same site from a starting structure with bonded anions, 1.05 eV higher (its largest move is O's 1.78 Å, its shortest new contact is O–O at 1.43 Å and its highest filled level lies about 0.8 eV above the valence band); the same site from a starting structure with an anion in the empty site, 1.13 eV higher; the same site from a starting structure with bonded anions, 1.63 eV higher; the same site from the undistorted crystal, 1.96 eV higher; the same site from a starting structure with bonded anions, 2.43 eV higher.", "The remaining notes are on the crystal's structure and ground state.", "The crystal lies 12 meV per atom above another structure of this formula, a measured one (COD 1532747) in space group Pnma."]}, "run_times": {"this_property": ["The learned potential PET-OMat, relaxations of a supercell with a vacancy (79 atoms, 1 defect position): 81 s on 16 vCPUs (AMD EPYC).", "r²SCAN relaxation in a fixed cell, 12 runs (9 k-points): from 35 s (80 atoms, 5 steps) to 4.2 min (79 atoms, 15 steps) on 16 vCPUs (Intel Xeon), summing to 21 min.", "r²SCAN single point, 22 runs (79 atoms): from 18 s (9 k-points) to 1.9 min (9 k-points, spin-polarised) on 16 vCPUs (Intel Xeon), summing to 23 min.", "r²SCAN single point, 2 runs (10 atoms): 7 s (72 k-points) and 8 s (128 k-points) on 4 vCPUs (Intel Xeon).", "Together these used 12 vCPU-hours.", "Its runs, timed or not, include those on the perfect crystal, but not any shared ones behind its element's energy."]}}